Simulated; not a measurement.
{"formula": "SrCa2Se3", "space_group": "P-3m1", "property": "spin–orbit splittings at the band edges", "method": {"name": "r²SCAN with spin–orbit coupling", "program": "dft", "known_error": "In our tests on 11 semiconductors with no atom heavier than tellurium, r²SCAN's split-off energies were typically 5% under the measured ones (in Carrier and Wei, arXiv:cond-mat/0403409), while its gaps are usually too narrow, and its spin splittings have had only one test against measurement (Sakano et al., arXiv:1205.3005)."}, "notes": ["The bands, and so the gap, were made self-consistent with spin–orbit coupling, with no atom moved.", "The crystal has an inversion, which with time reversal keeps every level twofold, so no band's spins are split.", "The remaining notes are on the crystal's structure and ground state.", "The gap in r²SCAN+rVV10 is typically 20 to 30% too narrow, by our tests."], "values": {"r²SCAN_gap_without_the_coupling_eV": 2.51, "r²SCAN_gap_with_the_coupling_eV": 2.39, "valence_top_at": "Γ", "conduction_bottom_at": "M", "valence_split_off_energy_eV": 0.4, "valence_spin_splitting_meV": 0, "valence_spin_splitting_coefficient_α_eV_Å": 0, "conduction_spin_splitting_meV": 0, "conduction_spin_splitting_coefficient_α_eV_Å": 0}, "structure": {"cell": {"a": 4.255, "c": 10.437}, "sites": [["Sr", "1a", 0, 0, 0], ["Ca", "2d", "1/3", "2/3", 0.3388], ["Se", "1b", 0, 0, 0.5], ["Se", "2d", "1/3", "2/3", 0.8217]], "relaxed_in": "r²SCAN+rVV10", "starting_structure": "a calculated one from the Open Quantum Materials Database"}, "ground_state": {"method": "r²SCAN+rVV10", "program": "dft", "energy_above_hull_meV_per_atom": 9, "magnetic_order": "none"}, "notes_on_the_results": {"notes": ["Without the coupling, the valence edge at Γ has three levels within 18 meV. With it, the second pair of levels there lies 13 meV lower than the first, and the third 407 meV lower. That fits one threefold level which the crystal field has split, with a split-off energy of 401 meV, though the levels' orbitals weren't examined.", "Without the coupling, the conduction edge isn't a threefold level that lies clear of the other bands, so it gets no split-off energy."]}, "run_times": {"this_property": ["r²SCAN single point, 2 runs (6 atoms): 6 s (81 k-points) and 8 s (243 k-points) on 4 vCPUs (AMD EPYC).", "r²SCAN single point with band energies, 2 runs (6 atoms, 81 k-points): 7 s (bands at 11 k-points) and 13 s (bands at 58 k-points) on 4 vCPUs (AMD EPYC).", "r²SCAN+SOC single point with band energies (6 atoms, 81 k-points, with a search for the band edges over many further k-points): 8 s on 16 vCPUs (AMD EPYC).", "Together these used 4.4 vCPU-minutes."]}}